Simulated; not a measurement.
{"formula": "CeAg3F7", "space_group": "Cm", "property": "spin–orbit splittings at the band edges", "method": {"name": "r²SCAN with spin–orbit coupling", "program": "dft", "known_error": "In our tests on 11 semiconductors with no atom heavier than tellurium, r²SCAN's split-off energies were typically 5% under the measured ones (in Carrier and Wei, arXiv:cond-mat/0403409), while its gaps are usually too narrow, and its spin splittings have had only one test against measurement (Sakano et al., arXiv:1205.3005)."}, "notes": ["The bands, and so the gap, were made self-consistent with spin–orbit coupling, with no atom moved.", "Coordinates of k are in the reciprocal axes of the conventional cell.", "The remaining notes are on the crystal's structure and ground state.", "r²SCAN puts Cu's and Ag's filled d levels too high, so such a compound's gap is typically 1 to 2 eV too narrow, and can close."], "structure": {"cell": {"a": 8.184, "b": 7.814, "c": 6.959, "beta": 126.8}, "sites": [["Ag", "2a", 0, 0, 0], ["Ag", "4b", 0.0072, 0.235, 0.5058], ["Ce", "2a", 0.5201, 0, 0.978], ["F", "2a", 0.2075, 0, 0.8783], ["F", "2a", 0.6185, 0, 0.7363], ["F", "2a", 0.8673, 0, 0.2271], ["F", "4b", 0.0959, 0.2953, 0.2379], ["F", "4b", 0.3846, 0.2317, 0.7461]], "relaxed_in": "r²SCAN", "starting_structure": "a calculated one from the Alexandria database"}, "values": {"r²SCAN_gap_without_the_coupling_eV": 0.91, "r²SCAN_gap_with_the_coupling_eV": 0.74, "valence_top_at": "near k = (0, 0.42, 0)", "conduction_bottom_at": "near k = (0.75, 0.08, −0.58)", "valence_spin_splitting_meV": 33, "conduction_spin_splitting_meV": 4}, "ground_state": {"method": "r²SCAN", "program": "dft", "energy_above_hull_meV_per_atom": 35, "magnetic_order": "none"}, "notes_on_the_results": {"notes": ["Without the coupling, the conduction edge at the zone-boundary point k = (1, 0, −0.5) has three levels within 136 meV. With it, the second pair of levels there lies 144 meV higher than the first, and the third 215 meV higher. The closest fit to one threefold level has a split-off energy of 140 meV. That doesn't count as a value, since they may be unrelated f levels of Ce.", "Without the coupling, the valence edge isn't a threefold level that lies clear of the other bands, so it gets no split-off energy.", "Spins at the valence edge: the band's two branches lie 33 meV apart, with their spins roughly along [1 0 1]. The edge is a valley away from the k-points at which time reversal makes them meet, so it has no linear coefficient. Of such points the band comes nearest to the edge at the zone-boundary point k = (0.5, 0.5, 0), 27 meV lower, near which its branches part by 2αk, with α of 0.15 eV Å roughly along [0 3 1], 0.07 along [3 0 1], and next to nothing at right angles to both.", "Spins at the conduction edge: the band's two branches lie 4.4 meV apart. The edge is a valley away from the k-points at which time reversal makes them meet, so it has no linear coefficient."]}, "run_times": {"this_property": ["r²SCAN+SOC single point with band energies (11 atoms, 80 k-points, with a search for the band edges over many further k-points): 45 s on 16 vCPUs (Intel Xeon)."]}}